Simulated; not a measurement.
{"formula": "Mg4Sb2O9", "space_group": "P-3c1", "property": "point defect", "of": {"defect": "O vacancy", "site": ["O", "6f", 0.2864, 0, 0.25]}, "method": {"name": "HSE06 supercell at one k-point, with the atoms held where r²SCAN left them after a search in PBEsol, and corrected for its size", "program": "VASP 6.6.1, with our DFT code for the band gap and the permittivities, and pydefect 0.10.1 for the correction", "known_error": "Seven anion vacancies' levels were 0.5 eV from measured ones on average."}, "notes": ["Charges from +2 to −2 were calculated, in a supercell of 120 atoms whose images lie 10.3 Å apart. There, at one mean-value k-point, away from Γ, VASP relaxed eleven defect structures with PBEsol, and then, with r²SCAN, the best at each charge that the defect held. A relaxation stops, often at its first step in the second functional, once it is predicted to gain under 4 meV more in the first or 8 meV in the second, and that gain is counted. One that runs out of steps may have up to 50 meV left. The size correction (after Kumagai and Oba) uses a static permittivity of 8.3 to 11.1 by axis. Of two sites it is on the one that is lowest at a charge of +2, by 0.15 eV in PBEsol. Its other charges were started only there, and on another site its levels may differ.", "The remaining notes are on the crystal's structure and ground state.", "The gap in r²SCAN is typically 20 to 30% too narrow, by our tests."], "caution": "Some of these results are doubtful; see the notes after them.", "structure": {"cell": {"a": 5.169, "c": 13.962}, "sites": [["Mg", "4d", "1/3", "2/3", 0.0175], ["Mg", "4d", "1/3", "2/3", 0.3131], ["Sb", "4c", 0, 0, 0.1441], ["O", "6f", 0.2864, 0, 0.25], ["O", "12g", 0.0288, 0.3525, 0.9144]], "relaxed_in": "r²SCAN", "starting_structure": "a calculated one from the Alexandria database"}, "values": {"host_band_gap_eV": 4.82, "stable_charges": [2, 1, 0, -1], "transition_levels": [{"charges": "+2/+1", "above_valence_band_eV": 2.85, "below_conduction_band_eV": 1.98}, {"charges": "+1/0", "above_valence_band_eV": 3.09, "below_conduction_band_eV": 1.74}, {"charges": "0/-1", "above_valence_band_eV": 4.72, "below_conduction_band_eV": 0.1}]}, "ground_state": {"method": "r²SCAN", "program": "our DFT code", "energy_above_hull_meV_per_atom": 0, "magnetic_order": "none"}, "notes_on_the_results": {"notes": ["VASP then ran HSE06 on five of the defect's structures and on the perfect cell, with the atoms held. Those are the states that were stable in r²SCAN or might become so, and the hybrid hasn't tested any other charge. The valence-band top is the perfect cell's highest level, moved by r²SCAN's step from its k-point to the true top, and the gap of 4.8 eV is HSE06's by our DFT code. These values leave out spin–orbit coupling, which hardly changes the ground state's gap.", "As the Fermi level rises through the gap, the defect's charge goes from +2 to +1, then 0, then −1. (+2/+1) lies 2.85 eV above the valence-band top and 1.98 eV below the conduction-band bottom. (+1/0) lies 3.09 eV above the valence-band top and 1.74 eV below the conduction-band bottom. (0/−1) lies 4.72 eV above the valence-band top and 0.10 eV below the conduction-band bottom.", "Counting from the valence-band top, the study from r²SCAN's energies, in the same gap, has (+2/+1) at 2.76 eV; (+1/0) at 3.09 eV; (0/−1) at 4.72 eV.", "At a charge of +2, its 2 nearest Mg (at first 2.05 Å away) move about 0.25 Å outwards, and its 2 nearest Sb (at first 2.09 Å away) move about 0.2 Å outwards. At a charge of +1, with one unpaired electron and 90% of the atoms' spin on six O and two Sb, its 2 nearest Mg (at first 2.05 Å away) move about 0.15 Å outwards, and its 2 nearest Sb (at first 2.09 Å away) move about 0.05 Å outwards. At a charge of 0, its 2 nearest Mg (at first 2.05 Å away) move about 0.1 Å outwards, and its 2 nearest Sb (at first 2.09 Å away) move about 0.05 Å inwards. At a charge of −1, with one unpaired electron and 95% of the atoms' spin on two Sb and six O, its 2 nearest Mg (at first 2.05 Å away) move about 0.1 Å outwards, and its 2 nearest Sb (at first 2.09 Å away) move about 0.1 Å inwards.", "At a charge of −1, HSE06 leaves a force of 0.7 eV/Å, net of any in the perfect cell, on an atom, so that state might gain up to some tenths of an eV by relaxing.", "The charge +1 is stable by only 0.12 eV, which is within this method's error, so it may not be stable at all. The level (0/−1) lies so near the conduction-band bottom that the charge −1 may not be stable. HSE06 often makes so wide a gap too narrow, by a few tenths of an eV or, in the widest, by over 2 eV, so levels may lie further from one edge or both than is given, and one just inside the true gap may be missed."]}, "run_times": {"this_property": ["Our DFT code, HSE06 single point (30 atoms, 36 k-points): 46 s on 16 vCPUs (AMD EPYC).", "Our DFT code, r²SCAN single point with band energies (30 atoms, 72 k-points, bands at 4 k-points): 16 s on 4 vCPUs (AMD EPYC).", "Our DFT code, r²SCAN DFPT Γ-point phonons, permittivity and Born charges with their ground state (30 atoms, 36 k-points, further k-points of its own for the field's response): 64 s on 16 vCPUs (AMD EPYC).", "pydefect, finite-size charge corrections, 17 runs: 2 to 4 s each on 4 vCPUs, summing to 51 s.", "Its runs, timed or not, include those on the perfect crystal, and the semilocal search for the defect's structures."]}}